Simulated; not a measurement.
{"formula": "MnGa2TeSe3", "space_group": "P1", "property": "lattice thermal conductivity", "of": {"temperature_K": 600}, "method": {"name": "the phonons' Boltzmann equation with three-phonon, four-phonon and isotope scattering but none by spins, and wave-like tunnelling between branches, on forces from r²SCAN+rVV10", "program": "The DFT code, phono3py 4.13 and FourPhonon 1.3, with our own scripts for the force constants", "known_error": "In our test of r²SCAN near 300 K on 44 crystals that are bonded in three dimensions, it lay typically 13% above single crystals' measured values and 50% above polycrystals', and one in ten was off by a factor of 2. None of those was a metal or a magnet, or held hydrogen."}, "notes": ["Te and Se are ordered here on sites with like surroundings, over which a real sample may mix them at random. The conductivity is the ordered model's. Scattering by disorder is left out, so the disordered alloy's may be several times lower, above all where it mixes unlike masses.", "The conductivity is a mean over directions, for the perfect lattice as it is at 0 K, whether or not that survives to this temperature.", "The force constants were fitted to the forces in 142 randomly displaced supercells, with Born charges found by perturbation theory with PBEsol+U, on the crystal as relaxed in that, with a U of 3.9 eV on Mn.", "The forces are those of the antiferromagnetic state that was calculated, at 0 K. Heat that the spins carry is left out, and so is their scattering of phonons. That scattering would lower the lattice's part, above all where the spins are disordered. In our test at 300 K, MnF₂, MnO and MnTe, and NiO and Fe₂O₃ with a U, came out at 0.7 to 1.4 times their measured conductivities, but Cr₂O₃ at 3.4 times.", "The strongest bonds set the cubic forces' share, which says little of a loosely held atom.", "The carriers' medians are weighted by the heat that each mode carries, and that of the free path needn't be the product of the other two. These medians follow whichever modes still carry the heat, so more scattering can raise them.", "Branches are counted from the lowest at each wavevector.", "The phonons' mesh has 1,573 wavevectors, and a listed mode's share of the heat is that of all its equivalent wavevectors together. The modes nearest Γ also stand for the longer waves that the mesh misses, so their shares, and those of the lowest frequencies, depend on the mesh. The four-phonon rates are sampled at random, so the lifetime and share of a mode that is scattered mostly that way can be far off.", "Tunnelling between branches is in the conductivity, and is left out of the shares of the heat and of the medians.", "An element's sites are numbered in the order in which the structure lists them.", "The heat capacity and the diffusivity too are the vibrations' alone.", "Wavevectors q are in the reciprocal axes of the conventional cell.", "The values leave out spin–orbit coupling.", "The remaining notes are on the crystal's structure and ground state.", "Without a U, the gap in r²SCAN+rVV10 of a compound with moments on an open d shell can be several times too narrow.", "r²SCAN+rVV10 can choose the wrong magnetic order, or give one to a crystal that really has none."], "structure": {"cell": {"a": 5.723, "b": 5.824, "c": 6.787, "alpha": 113.96, "beta": 114.34, "gamma": 90.85}, "sites": [["Mn", "1a", 0, 0, 0], ["Ga", "1a", 0.5281, 0.4875, 0.012], ["Ga", "1a", 0.7842, 0.2587, 0.5209], ["Te", "1a", 0.3974, 0.8602, 0.2925], ["Se", "1a", 0.156, 0.1219, 0.7491], ["Se", "1a", 0.626, 0.6048, 0.7459], ["Se", "1a", 0.9085, 0.3944, 0.2776]], "relaxed_in": "r²SCAN+rVV10", "starting_structure": "a calculated one from the Open Quantum Materials Database"}, "values": {"conductivity_W_per_m_K": 2.5, "conductivity_by_axis_W_per_m_K": {"a": 2.2, "b": 2.3, "c": 3.0}, "principal_conductivities_W_per_m_K": [2.1, 2.4, 3.1], "isotopically_pure_conductivity_W_per_m_K": 2.5, "conductivity_in_100_nm_grains_W_per_m_K": 1.7, "conductivity_by_axis_within_one_100_nm_grain_W_per_m_K": {"a": 1.5, "b": 1.5, "c": 2.0}, "frequency_below_which_heat_is_carried_in_100_nm_grains_cm-1": {"50%": 40, "90%": 80}, "percent_of_heat_by_the_lowest_three_branches_in_100_nm_grains": 82, "lattice_thermal_diffusivity_mm2_per_s": 1.6, "isochoric_heat_capacity_MJ_per_m3_K": 1.56, "heat_carriers": {"median_free_path_nm": 40, "median_speed_km_per_s": 2.0, "median_lifetime_ps": 18, "percent_of_heat_capacity_that_carries_half_the_heat": 1.0}, "frequency_below_which_heat_is_carried_cm-1": {"50%": 34, "90%": 69}, "percent_of_heat_by_frequency_cm-1": {"0 to 10": 4, "10 to 20": 19, "20 to 30": 19, "30 to 40": 20, "40 to 50": 16, "50 to 60": 7, "60 to 70": 4, "70 to 80": 3, "80 to 90": 3, "over 90": 4}, "percent_of_heat_by_branch": {"1": 34, "2": 29, "3": 24, "4": 2, "5": 2, "6": 2, "7 to 21": 6}, "modes_that_carry_the_most_heat": [{"branch": 1, "at": "q = (1/13, 0, 0)", "equivalent_wavevectors": 2, "frequency_cm-1": 8, "speed_km_per_s": 2.5, "lifetime_ps": 150, "percent_of_heat": 1.8}, {"branch": 1, "at": "q = (0, 1/11, 0)", "equivalent_wavevectors": 2, "frequency_cm-1": 11, "speed_km_per_s": 2.5, "lifetime_ps": 120, "percent_of_heat": 1.6}, {"branch": 3, "at": "q = (0, 1/11, 0)", "equivalent_wavevectors": 2, "frequency_cm-1": 20, "speed_km_per_s": 3.4, "lifetime_ps": 53, "percent_of_heat": 1.4}, {"branch": 3, "at": "q = (1/13, 0, 0)", "equivalent_wavevectors": 2, "frequency_cm-1": 18, "speed_km_per_s": 3.6, "lifetime_ps": 53, "percent_of_heat": 1.3}, {"branch": 3, "at": "q = (0, 0, 1/11)", "equivalent_wavevectors": 2, "frequency_cm-1": 19, "speed_km_per_s": 3.5, "lifetime_ps": 54, "percent_of_heat": 1.3}, {"branch": 1, "at": "q = (1/13, 0, −1/11)", "equivalent_wavevectors": 2, "frequency_cm-1": 9, "speed_km_per_s": 1.9, "lifetime_ps": 160, "percent_of_heat": 1.2}, {"branch": 3, "at": "q = (1/13, 0, −1/11)", "equivalent_wavevectors": 2, "frequency_cm-1": 22, "speed_km_per_s": 3.9, "lifetime_ps": 36, "percent_of_heat": 1.1}, {"branch": 1, "at": "q = (0, 1/11, −1/11)", "equivalent_wavevectors": 2, "frequency_cm-1": 10, "speed_km_per_s": 1.9, "lifetime_ps": 130, "percent_of_heat": 1.1}], "heat_capacity_weighted_anharmonic_linewidth_percent_of_frequency": 2.3, "cubic_forces_at_classical_thermal_displacements_percent_of_harmonic": 27, "four_phonon_percent_of_heat_carrying_phonons_scattering": 16, "tunnelling_percent_of_conductivity": 4}, "ground_state": {"method": "r²SCAN+rVV10", "program": "dft", "energy_above_hull_meV_per_atom": 15, "magnetic_order": "antiferromagnetic"}, "notes_on_the_results": {"notes": ["The direction of the lowest principal value lies 36° from a.", "The conductivity would be 20% higher without four-phonon scattering, and unchanged in the relaxation-time approximation.", "Our own correction for the longest sound waves, which phono3py's mesh samples poorly, gives 11% of the conductivity.", "The grains' walls are taken to scatter every phonon. The conductivity in grains includes 0.09 W/(m K) of tunnelling, which was calculated again with the walls' scattering added to the modes' widths. The values by axis within one grain include tunnelling.", "Tunnelling isn't calculated again for the mean values without four-phonon scattering and with one isotope of each element, but is held at 0.09 W/(m K).", "By the fitted force constants, the lowest optical mode at Γ is 66 cm⁻¹, with 37% of its kinetic energy on Se (17% on Se3 and 11% on Se1), 33% on Te, 18% on Mn and 12% on Ga; and the lowest mode of the waves that double the cell, at q = (0, 1/2, 1/2), is 36 cm⁻¹, with 35% of its kinetic energy on Se (17% on Se2 and 15% on Se1), 29% on Te and 27% on Ga (15% on Ga2 and 12% on Ga1). Under 40 cm⁻¹ the fit can be off by tens of cm⁻¹, and can hide a weak instability. A mode can be low because its atoms are heavy, so these shares needn't show which atom is held most loosely.", "A separate calculation of its harmonic spectrum, by frozen waves, found no imaginary mode at its own wavevectors."]}, "run_times": {"this_property": ["Drawing of randomly displaced supercells: 2 s on 4 vCPUs (AMD EPYC).", "r²SCAN+rVV10 single point, 146 runs (spin-polarised): from 19 s (42 atoms, 6 k-points) to 1.9 min (70 atoms, 12 k-points) on 16 vCPUs, summing to 1.8 h.", "PBEsol+U single point (14 atoms, 32 k-points, spin-polarised): 34 s on 4 vCPUs (AMD EPYC).", "PBEsol+U single point (14 atoms, 126 k-points, spin-polarised): 31 s on 16 vCPUs (AMD EPYC).", "PBEsol+U relaxation (14 atoms, 32 k-points, spin-polarised, 5 steps): 18 s on 16 vCPUs (AMD EPYC).", "PBEsol+U single point with band energies, 2 runs (14 atoms, 126 k-points, spin-polarised): 26 s (bands at 14 k-points) and 54 s (bands at 116 k-points) on 16 vCPUs (AMD EPYC).", "PBEsol+U DFPT permittivity and Born charges with their ground state (14 atoms, 48 k-points, 100-point k-mesh for the density and further k-points of its own for the field's response, spin-polarised): 5.2 min on 16 vCPUs (AMD EPYC).", "phono3py and FourPhonon, phonon Boltzmann transport with three-phonon scattering and randomly sampled four-phonon processes, after a fit of force constants to given forces (7 atoms, 1,573 three-phonon q-points): 11 min on 16 vCPUs (AMD EPYC).", "Together these used 33 vCPU-hours."]}}